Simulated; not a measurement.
{"formula": "YbZn2(PO4)2", "space_group": "P-1", "property": "electric field gradients and quadrupole couplings", "method": {"name": "r²SCAN", "program": "dft", "known_error": "In our tests on 74 crystals, none a known magnet or with a U, 83 quadrupole couplings lay typically 10% from the measured ones, but small ones can be far off, and in four salts with nearly degenerate d orbitals Fe's Mössbauer splittings were mostly 1.6 to 3 times too large."}, "notes": ["The gradients are for atoms at rest. Vzz is the tensor's principal value of largest size. A coupling is the size of eQVzz/h, for the isotope's tabulated quadrupole moment Q (Stone, IAEA, INDC(NDS)-0833, 2021). A site's number counts its element's sites in the structure's order.", "Spin–orbit coupling is left out, which can move the gradients at and beside Yb. In our tests it moved some heavy elements' by next to nothing, and Bi's in Bi₂Se₃ by over half.", "The gradients are those of the magnetic state, whose order, uneven filling of the orbitals or slight distortion can give a site a gradient or an asymmetry that the structure's symmetry forbids. Where it makes a site's atoms differ, the largest is given. An NQR line leaves out the hyperfine field of that order, which would split it.", "The remaining notes are on the crystal's structure and ground state.", "r²SCAN binds trivalent Yb too weakly, by about 0.6 eV for each Yb atom beyond its usual error, and divalent YbCl₂ by 0.4, in our tests against measurement.", "r²SCAN can give a metal moments that are too large, or that the real one lacks, and can choose the wrong order."], "caution": "Some of these results are doubtful; see the notes after them.", "values": {"sites": {"Yb": {"Vzz_1e21_V_per_m2": null}, "Zn1": {"Vzz_1e21_V_per_m2": -2.84, "asymmetry": 0.59, "Vzz_axis": "at 27° to its shortest bond (to O)", "isotope": "67Zn", "quadrupole_coupling_size_MHz": 8.39, "highest_NQR_line_MHz": 2.37}, "Zn2": {"Vzz_1e21_V_per_m2": 6.47, "asymmetry": 0.02, "Vzz_axis": "at 73° to its shortest bond (to O)", "isotope": "67Zn", "quadrupole_coupling_size_MHz": 19.1, "highest_NQR_line_MHz": 5.73}, "P1": {"Vzz_1e21_V_per_m2": 1.55, "asymmetry": 0.65}, "P2": {"Vzz_1e21_V_per_m2": -2.49, "asymmetry": 0.69}, "O1": {"Vzz_1e21_V_per_m2": 9.19, "asymmetry": 0.5, "isotope": "17O", "quadrupole_coupling_size_MHz": 5.69, "highest_NQR_line_MHz": 1.63}, "O2": {"Vzz_1e21_V_per_m2": 8.31, "asymmetry": 0.7, "isotope": "17O", "quadrupole_coupling_size_MHz": 5.15, "highest_NQR_line_MHz": 1.43}, "O3": {"Vzz_1e21_V_per_m2": 8.14, "asymmetry": 0.13, "isotope": "17O", "quadrupole_coupling_size_MHz": 5.04, "highest_NQR_line_MHz": 1.51}, "O4": {"Vzz_1e21_V_per_m2": 8.3, "asymmetry": 0.85, "isotope": "17O", "quadrupole_coupling_size_MHz": 5.14, "highest_NQR_line_MHz": 1.39}, "O5": {"Vzz_1e21_V_per_m2": 8.15, "asymmetry": 0.24, "isotope": "17O", "quadrupole_coupling_size_MHz": 5.05, "highest_NQR_line_MHz": 1.5}, "O6": {"Vzz_1e21_V_per_m2": 8.95, "asymmetry": 0.63, "isotope": "17O", "quadrupole_coupling_size_MHz": 5.54, "highest_NQR_line_MHz": 1.56}, "O7": {"Vzz_1e21_V_per_m2": 8.44, "asymmetry": 0.91, "isotope": "17O", "quadrupole_coupling_size_MHz": 5.23, "highest_NQR_line_MHz": 1.4}, "O8": {"Vzz_1e21_V_per_m2": 9.1, "asymmetry": 0.67, "isotope": "17O", "quadrupole_coupling_size_MHz": 5.63, "highest_NQR_line_MHz": 1.57}}}, "structure": {"cell": {"a": 4.958, "b": 8.414, "c": 9.045, "alpha": 113.79, "beta": 102.36, "gamma": 94.32}, "sites": [["Yb", "2i", 0.222, 0.2323, 0.0542], ["Zn", "2i", 0.1581, 0.4159, 0.7087], ["Zn", "2i", 0.3866, 0.1134, 0.4162], ["P", "2i", 0.1128, 0.7806, 0.6965], ["P", "2i", 0.3162, 0.7083, 0.1793], ["O", "2i", -0.0106, 0.6143, 0.7088], ["O", "2i", 0.006, 0.3298, 0.8504], ["O", "2i", 0.048, 0.9399, 0.8348], ["O", "2i", 0.054, 0.2227, 0.4736], ["O", "2i", 0.3761, 0.7558, 0.0437], ["O", "2i", 0.4278, 0.7865, 0.7058], ["O", "2i", 0.4402, 0.8682, 0.3549], ["O", "2i", 0.4397, 0.5499, 0.1928]], "relaxed_in": "r²SCAN", "starting_structure": "a guess, made by putting other elements into another crystal's structure, and relaxing or resizing it with learned potentials"}, "ground_state": {"method": "r²SCAN", "program": "dft", "energy_above_hull_meV_per_atom": 33, "magnetic_order": "ferromagnetic", "kind_of_order_is_decided_in_this_method": false}, "notes_on_the_results": {"notes": ["In 10²¹ V/m², Vzz comes out as −8.69 (asymmetry 1.00) at Yb. That isn't given as a value, since the f shell may be partly filled, and this calculation can't be relied on for which of its orbitals are filled.", "At P1, P2, O1, O2, O3, O4, O5, O6, O7 and O8, a coarser mesh of k-points may change the gradient by up to a quarter, or by 0.04 × 10²¹ V/m² where it is small.", "Where the asymmetry is near 1, Vzz's sign and axis say little.", "The remaining notes are on the crystal's structure and ground state.", "The magnetic order is undecided, since the lowest states are too close to rank with confidence.", "r²SCAN puts ytterbium's filled 4f states too high, which often closes a gap, and then makes its magnetic order unreliable. In that functional the crystal's electrons nearly fill whole bands, so the real one may well be a semiconductor.", "Spin–orbit coupling takes the ground state's density of states at the Fermi level from 0.31 to 0.58 per eV per atom. So large a change may come from a sharp peak, and is then unreliable.", "Spin–orbit coupling takes the ground state's largest spin moment from 0.17 to 0.11 μB.", "Its moment on Yb probably comes from its 4f states lying too high, since divalent Yb has none."]}, "run_times": {"this_property": ["r²SCAN single point with electric field gradients, 2 runs (26 atoms, spin-polarised): 4.1 min (384 k-points) and 5.0 min (200 k-points) on 16 vCPUs."]}}